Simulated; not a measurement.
{"formula": "AuIn2S", "space_group": "R-3m", "property": "plasma frequency and Fermi velocity", "method": {"name": "r²SCAN", "program": "The DFT code and BoltzTraP2 26.3.1", "known_error": "In our tests on 28 metals, its plasma frequencies missed the measured ones by 13% in the median and were mostly too high, most of all in the magnets Fe and FeSn, at 1.7 and 2.6 times the measured."}, "notes": ["BoltzTraP2 interpolated the bands from 663 irreducible k-points. The sums over the Fermi surface are at 300 K, without spin–orbit coupling. The plasma frequency is Drude's, unscreened. All electrons are taken to have one mean free path λ, which isn't calculated. Correlations that make electrons heavier are left out."], "values": {"plasma_frequency_eV": 5.2, "rms_fermi_velocity_1e5_m_per_s": 8.67, "resistivity_times_mean_free_path_1e-16_ohm_m2": 17.0, "lowest_plasma_frequency_eV": 5.04, "highest_plasma_frequency_eV": 5.28, "resistivity_times_mean_free_path_along_best_axis_1e-16_ohm_m2": 16.6, "resistivity_times_mean_free_path_along_worst_axis_1e-16_ohm_m2": 17.8}, "structure": {"cell": {"a": 3.756, "c": 21.487}, "sites": [["Au", "3a", 0, 0, 0], ["In", "6c", 0, 0, 0.2491], ["S", "3b", 0, 0, 0.5]], "relaxed_in": "r²SCAN", "starting_structure": "a calculated one from the Alexandria database"}, "ground_state": {"method": "r²SCAN", "program": "dft", "energy_above_hull_meV_per_atom": 63, "magnetic_order": "none"}, "notes_on_the_results": {"notes": ["The plasma frequency is 5.28 eV in the ab plane and 5.04 along c, with a root mean square of 5.20. On their own k-mesh, these sums have 0.30 states per eV and atom at the Fermi level.", "The resistivity times λ is 16.6 × 10⁻¹⁶ Ω m² in the ab plane and 17.8 along c, with a harmonic mean of 17.0."]}, "run_times": {"this_property": ["r²SCAN single point with band energies, 4 runs (4 atoms, 578 k-points): from 10 s (bands at 98 k-points) to 20 s (bands at 320 k-points) on 4 vCPUs (AMD EPYC), summing to 63 s.", "r²SCAN single point with band energies (4 atoms, 578 k-points, bands at 663 k-points): 8 s on 16 vCPUs (AMD EPYC).", "BoltzTraP2, band interpolation and Boltzmann transport, 3 runs (4 atoms, 3 bands): from 7 s (98 irreducible k-points) to 9 s (663 irreducible k-points) on 4 vCPUs (AMD EPYC), summing to 25 s.", "Together these used 8.0 vCPU-minutes."]}}